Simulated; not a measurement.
{"material": "amorphous Ta₀.₆La₀.₄O₂.₁ on AlGaAs₂", "family": "amorphous insulators on silicon, germanium and other cubic channels", "design": {"channel": "AlGaAs2", "host": "Ta", "guest": "La", "share": 0.4, "nitrogen": 0}, "what": "one periodic stack of amorphous Ta₀.₆La₀.₄O₂.₁ and AlGaAs₂(001), with two interfaces", "formula": "Al24Ga24La16Ta24As40O96", "method": "A stack is periodic, with two abrupt interfaces on AlGaAs₂(001), and has no native oxide, interlayer, hydrogen or fixed charge. Both of the channel's faces end in Al and Ga. The insulator has just enough extra anions to take the electrons of the faces' cut bonds. The channel is an unstrained, ordered cell of eight atoms, and not a random alloy. The insulator was melted and quenched between the faces by the learned potential PET-MAD, with every mass set to 25 u, under restraints that keep the channel whole, its back bonds free of anions, the anions apart and the film unpolarised. Then r²SCAN relaxed it for up to about eight steps at one k-point, with the channel's inner planes held, and lined up the two sides by the potentials at their atoms. The insulator's edges are medians over 6 cells of the glass alone, which PET-MAD quenched and r²SCAN relaxed. They are from PBE0 with 1/ε∞ of exact exchange, in one snapshot of PET-MAD's zero-point and 300 K vibrations. The channel's edges are HSE06's at r²SCAN's lattice, with the valence edge raised as spin–orbit coupling raises r²SCAN's. The code is our DFT code, but for the channel's lattice and spin–orbit shift and the glass's ε∞, which are VASP's.", "check_against_measurements": {"summary": "This method failed its check, against internal photoemission from one group on 12 channels and photoemission from seven groups on silicon. Between channels, a change in the insulator's conduction edge over the channel's valence edge was 0.68 eV off (root mean square), where 0.5 was allowed and predicting no change gives 0.70. A change of insulator was 0.69 eV off for electrons, against 0.64, and 0.87 for holes, against 0.92. Without silica, both were about twice as far off as predicting no change. Against internal photoemission, the conduction edges of insulators other than silica lay 0.5 eV too low on silicon, on average, and 0.5 eV too high on germanium. Barriers for holes were 0.7 eV too high on average, and Al₂O₃'s and HfO₂'s on silicon 0.9 to 2.3 eV too high. Nine of the alloy channels weren't compared, SiGe among them. The channel's gap, which the barrier for electrons subtracts, is unchecked, as are the density, the permittivity and the bonds.", "properties": {}}, "caveats": ["The potential feels no long-range field, and it sets where the ions near the interface end up, and so the interface's dipole. Melting eight pairs again in r²SCAN moved their mean barriers by up to 0.7 eV, and the standard errors leave that out.", "A stack has a gap if r²SCAN gives it over 0.3 eV at its one k-point. The others are averaged in, and the mean is unsound if they are the majority.", "By our own rule, a cell is partly crystallised if its cations' strongest Bragg peak is over half a perfect crystal's. Glassy ones have 0.15 to 0.4 of it, and some lie between.", "The hybrid's gaps of these glasses can miss those of real films by about 2 eV either way. Silica's is 9.9 eV against a measured 8.9 (Afanas'ev and Stesmans, 2000)."], "this_stack": {"electron_barrier_ev": 1.225, "hole_barrier_ev": 2.905, "r2scan_gap_at_one_k_point_ev": 2.068}, "mean_of_all_stacks": {"electron_barrier_ev": 1.019, "hole_barrier_ev": 3.111, "percent_with_a_gap": 100.0}, "partly_crystallised": false, "strongest_bragg_peak_of_the_cations": 0.156, "mean_atom_of_the_channel_faces": {"bonds_to_insulator_anions": 2.062, "bonds_to_insulator_cations": 0.0, "bonds_along_the_face": 0.0, "share_with_under_four_bonds": 0.0}, "largest_force_left_ev_angstrom": 0.633, "quench_ps": 13.8, "structure_from_learned_potential": {"lattice_angstrom": [[11.347, 0.0, 0.0], [0.0, 11.347, 0.0], [0.0, 0.0, 32.597]], "sites_fractional": [["Al", 0.9902, 0.9831, 0.4343], ["Ga", 0.2806, 0.2973, 0.4418], ["Al", 0.0316, 0.5225, 0.4405], ["Ga", 0.2411, 0.7257, 0.4278], ["Al", 0.5248, 0.0419, 0.4523], ["Ga", 0.7364, 0.2177, 0.4281], ["Al", 0.4969, 0.5017, 0.4362], ["Ga", 0.7033, 0.7084, 0.4355], ["As", 0.1247, 0.3773, 0.3933], ["As", 0.3808, 0.1338, 0.4018], ["As", 0.1255, 0.8715, 0.3913], ["As", 0.3743, 0.6111, 0.3871], ["As", 0.6244, 0.3729, 0.3934], ["As", 0.8692, 0.1029, 0.3866], ["As", 0.6084, 0.8778, 0.3988], ["As", 0.8709, 0.618, 0.3975], ["Al", 0.9972, 0.2451, 0.3489], ["Ga", 0.2526, 0.005, 0.3514], ["Al", 0.9939, 0.7465, 0.3497], ["Ga", 0.2445, 0.4941, 0.3457], ["Al", 0.4978, 0.2486, 0.3503], ["Ga", 0.7367, 0.9857, 0.3474], ["Al", 0.4979, 0.7513, 0.3494], ["Ga", 0.7505, 0.4977, 0.3496], ["As", 0.1246, 0.125, 0.3046], ["As", 0.3754, 0.375, 0.3046], ["As", 0.1246, 0.625, 0.3046], ["As", 0.3754, 0.875, 0.3046], ["As", 0.6246, 0.125, 0.3046], ["As", 0.8754, 0.375, 0.3046], ["As", 0.6246, 0.625, 0.3046], ["As", 0.8754, 0.875, 0.3046], ["Al", 0.0, 0.0, 0.2611], ["Ga", 0.25, 0.25, 0.2611], ["Al", 0.0, 0.5, 0.2611], ["Ga", 0.25, 0.75, 0.2611], ["Al", 0.5, 0.0, 0.2611], ["Ga", 0.75, 0.25, 0.2611], ["Al", 0.5, 0.5, 0.2611], ["Ga", 0.75, 0.75, 0.2611], ["As", 0.1246, 0.375, 0.2176], ["As", 0.3754, 0.125, 0.2176], ["As", 0.1246, 0.875, 0.2176], ["As", 0.3754, 0.625, 0.2176], ["As", 0.6246, 0.375, 0.2176], ["As", 0.8754, 0.125, 0.2176], ["As", 0.6246, 0.875, 0.2176], ["As", 0.8754, 0.625, 0.2176], ["Al", 0.0, 0.25, 0.1741], ["Ga", 0.25, 0.0, 0.1741], ["Al", 0.0, 0.75, 0.1741], ["Ga", 0.25, 0.5, 0.1741], ["Al", 0.5, 0.25, 0.1741], ["Ga", 0.75, 0.0, 0.1741], ["Al", 0.5, 0.75, 0.1741], ["Ga", 0.75, 0.5, 0.1741], ["As", 0.1246, 0.125, 0.1305], ["As", 0.3754, 0.375, 0.1305], ["As", 0.1246, 0.625, 0.1305], ["As", 0.3754, 0.875, 0.1305], ["As", 0.6246, 0.125, 0.1305], ["As", 0.8754, 0.375, 0.1305], ["As", 0.6246, 0.625, 0.1305], ["As", 0.8754, 0.875, 0.1305], ["Al", 0.9975, 0.0037, 0.0861], ["Ga", 0.2473, 0.2564, 0.086], ["Al", 0.9983, 0.497, 0.088], ["Ga", 0.2562, 0.7524, 0.0861], ["Al", 0.4972, 0.0014, 0.0862], ["Ga", 0.7536, 0.2531, 0.0845], ["Al", 0.4975, 0.5026, 0.086], ["Ga", 0.7434, 0.7585, 0.0871], ["As", 0.1079, 0.3664, 0.0436], ["As", 0.3876, 0.1403, 0.0426], ["As", 0.1373, 0.8881, 0.0444], ["As", 0.3826, 0.6304, 0.0392], ["As", 0.6263, 0.3859, 0.041], ["As", 0.8764, 0.1259, 0.0392], ["As", 0.6148, 0.876, 0.0401], ["As", 0.8734, 0.6318, 0.0482], ["Al", 0.0137, 0.2122, 0.9859], ["Ga", 0.246, 0.0353, 0.0018], ["Al", 0.0186, 0.7432, 0.0097], ["Ga", 0.2137, 0.5246, 0.0113], ["Al", 0.528, 0.2448, 0.9952], ["Ga", 0.7139, 0.0296, 0.9995], ["Al", 0.5216, 0.7382, 0.9895], ["Ga", 0.7375, 0.5339, 0.0014], ["O", 0.9078, 0.4733, 0.7193], ["La", 0.1464, 0.3303, 0.7219], ["O", 0.886, 0.744, 0.7103], ["O", 0.7334, 0.7584, 0.4921], ["O", 0.4093, 0.2624, 0.5383], ["O", 0.801, 0.7548, 0.5788], ["La", 0.6826, 0.9137, 0.6101], ["Ta", 0.9598, 0.1798, 0.6435], ["O", 0.8307, 0.2264, 0.6771], ["O", 0.074, 0.9097, 0.9109], ["O", 0.0974, 0.5066, 0.6681], ["O", 0.4018, 0.4098, 0.4668], ["O", 0.0227, 0.9275, 0.7181], ["O", 0.1177, 0.6426, 0.4544], ["Ta", 0.7334, 0.6415, 0.9141], ["O", 0.667, 0.9527, 0.8274], ["La", 0.4161, 0.0827, 0.5714], ["O", 0.5055, 0.0034, 0.7634], ["O", 0.4595, 0.3221, 0.9547], ["O", 0.6783, 0.5442, 0.8749], ["O", 0.286, 0.4749, 0.744], ["La", 0.1574, 0.1084, 0.9027], ["Ta", 0.4088, 0.7856, 0.6135], ["O", 0.0777, 0.9908, 0.8224], ["O", 0.1519, 0.1488, 0.9773], ["O", 0.6037, 0.1175, 0.597], ["O", 0.1317, 0.1921, 0.7819], ["O", 0.7494, 0.957, 0.9465], ["O", 0.3251, 0.7148, 0.7383], ["O", 0.4756, 0.9787, 0.4972], ["O", 0.4067, 0.2928, 0.8003], ["O", 0.0936, 0.4922, 0.7908], ["O", 0.4997, 0.5126, 0.5455], ["O", 0.8915, 0.6749, 0.8992], ["La", 0.0253, 0.7979, 0.8515], ["O", 0.7241, 0.9173, 0.7361], ["La", 0.6671, 0.6644, 0.8121], ["O", 0.8457, 0.253, 0.469], ["O", 0.0887, 0.6539, 0.7296], ["O", 0.9338, 0.8237, 0.9753], ["Ta", 0.9643, 0.5957, 0.6905], ["O", 0.0247, 0.3039, 0.6173], ["Ta", 0.6888, 0.245, 0.6316], ["O", 0.6412, 0.1354, 0.4649], ["O", 0.4964, 0.3736, 0.721], ["O", 0.6361, 0.1539, 0.9772], ["O", 0.1867, 0.2802, 0.4885], ["O", 0.2688, 0.2854, 0.8912], ["Ta", 0.6645, 0.028, 0.7762], ["O", 0.5447, 0.7655, 0.768], ["O", 0.6392, 0.6493, 0.9698], ["O", 0.3573, 0.7247, 0.5627], ["O", 0.8779, 0.789, 0.796], ["O", 0.3112, 0.0085, 0.8665], ["Ta", 0.437, 0.428, 0.7726], ["O", 0.7101, 0.3302, 0.5804], ["O", 0.3639, 0.1552, 0.6385], ["La", 0.0199, 0.5238, 0.9315], ["La", 0.3208, 0.1009, 0.7929], ["La", 0.0732, 0.4035, 0.554], ["O", 0.9795, 0.2179, 0.5317], ["O", 0.2998, 0.3957, 0.6668], ["La", 0.7225, 0.3492, 0.729], ["O", 0.5888, 0.1944, 0.6797], ["O", 0.025, 0.7483, 0.6399], ["Ta", 0.2354, 0.5136, 0.6322], ["Ta", 0.9251, 0.9396, 0.9352], ["O", 0.2961, 0.9922, 0.9481], ["Ta", 0.3436, 0.3928, 0.9229], ["La", 0.4973, 0.7803, 0.5084], ["Ta", 0.851, 0.8377, 0.5206], ["O", 0.9925, 0.7624, 0.5438], ["O", 0.7061, 0.4003, 0.6586], ["La", 0.2479, 0.0342, 0.678], ["O", 0.8256, 0.1406, 0.6071], ["Ta", 0.9962, 0.1255, 0.8066], ["O", 0.0408, 0.0164, 0.6321], ["La", 0.8341, 0.2781, 0.9063], ["Ta", 0.4364, 0.2738, 0.6721], ["Ta", 0.9457, 0.4392, 0.8092], ["Ta", 0.3763, 0.4199, 0.5298], ["Ta", 0.2132, 0.6184, 0.7644], ["O", 0.5054, 0.8932, 0.5771], ["O", 0.1061, 0.5861, 0.5909], ["O", 0.8711, 0.0345, 0.7783], ["O", 0.5764, 0.6197, 0.4567], ["O", 0.8942, 0.5236, 0.5619], ["O", 0.9828, 0.3251, 0.9505], ["O", 0.194, 0.715, 0.8129], ["O", 0.5127, 0.3477, 0.6272], ["O", 0.3203, 0.767, 0.4757], ["O", 0.0015, 0.4279, 0.4813], ["O", 0.863, 0.9177, 0.8806], ["La", 0.64, 0.518, 0.6049], ["O", 0.8047, 0.5061, 0.9496], ["O", 0.2351, 0.5076, 0.5173], ["O", 0.7788, 0.9679, 0.5437], ["O", 0.3237, 0.6473, 0.6407], ["O", 0.948, 0.101, 0.9455], ["O", 0.4543, 0.8621, 0.6809], ["O", 0.37, 0.7751, 0.8722], ["O", 0.7276, 0.1248, 0.8812], ["O", 0.0736, 0.1715, 0.6876], ["O", 0.2801, 0.4244, 0.586], ["O", 0.8649, 0.5919, 0.6414], ["Ta", 0.2966, 0.6374, 0.8578], ["O", 0.3179, 0.2022, 0.7164], ["O", 0.8272, 0.5393, 0.7955], ["Ta", 0.9802, 0.8912, 0.6629], ["O", 0.2965, 0.9503, 0.7446], ["Ta", 0.6932, 0.9685, 0.8871], ["O", 0.674, 0.1866, 0.7723], ["O", 0.8269, 0.9278, 0.6608], ["O", 0.3548, 0.5591, 0.8091], ["O", 0.4437, 0.8043, 0.9506], ["O", 0.3863, 0.5241, 0.8907], ["Ta", 0.3897, 0.9135, 0.9092], ["La", 0.7599, 0.1814, 0.5337], ["La", 0.1848, 0.6986, 0.5229], ["O", 0.1018, 0.6298, 0.9883], ["O", 0.9133, 0.2921, 0.7853], ["O", 0.0575, 0.107, 0.4537], ["O", 0.5856, 0.4876, 0.785], ["O", 0.9805, 0.1815, 0.8598], ["O", 0.5631, 0.7174, 0.6224], ["O", 0.2309, 0.4566, 0.9566], ["O", 0.1535, 0.6265, 0.8848], ["Ta", 0.8799, 0.8737, 0.7487], ["O", 0.5316, 0.9903, 0.9031], ["O", 0.6698, 0.7796, 0.8889], ["Ta", 0.4312, 0.8467, 0.7364], ["Ta", 0.9369, 0.652, 0.5911], ["Ta", 0.0165, 0.25, 0.4779], ["O", 0.3062, 0.9186, 0.6185], ["O", 0.9389, 0.4259, 0.8662], ["O", 0.9284, 0.9045, 0.4756]]}, "structure_after_r2scan": {"lattice_angstrom": [[11.347, 0.0, 0.0], [0.0, 11.347, 0.0], [0.0, 0.0, 32.597]], "sites_fractional": [["Al", 0.9843, 0.982, 0.4361], ["Ga", 0.2803, 0.295, 0.4376], ["Al", 0.0259, 0.5177, 0.4371], ["Ga", 0.2367, 0.7258, 0.4251], ["Al", 0.5267, 0.0387, 0.4521], ["Ga", 0.7379, 0.2161, 0.4276], ["Al", 0.4902, 0.5009, 0.4358], ["Ga", 0.6938, 0.7086, 0.4353], ["As", 0.1235, 0.3745, 0.3909], ["As", 0.3815, 0.1314, 0.4012], ["As", 0.12, 0.8733, 0.3912], ["As", 0.3728, 0.6119, 0.386], ["As", 0.624, 0.3725, 0.3945], ["As", 0.8682, 0.1008, 0.3861], ["As", 0.6062, 0.8774, 0.398], ["As", 0.8641, 0.6194, 0.3975], ["Al", 0.9955, 0.2428, 0.3484], ["Ga", 0.2514, 0.0045, 0.3515], ["Al", 0.9915, 0.7458, 0.3499], ["Ga", 0.2443, 0.4941, 0.3448], ["Al", 0.4984, 0.2483, 0.3504], ["Ga", 0.7353, 0.984, 0.347], ["Al", 0.4971, 0.751, 0.3487], ["Ga", 0.7484, 0.4966, 0.3495], ["As", 0.1246, 0.125, 0.3046], ["As", 0.3754, 0.375, 0.3046], ["As", 0.1246, 0.625, 0.3046], ["As", 0.3754, 0.875, 0.3046], ["As", 0.6246, 0.125, 0.3046], ["As", 0.8754, 0.375, 0.3046], ["As", 0.6246, 0.625, 0.3046], ["As", 0.8754, 0.875, 0.3046], ["Al", 0.0, 0.0, 0.2611], ["Ga", 0.25, 0.25, 0.2611], ["Al", 0.0, 0.5, 0.2611], ["Ga", 0.25, 0.75, 0.2611], ["Al", 0.5, 0.0, 0.2611], ["Ga", 0.75, 0.25, 0.2611], ["Al", 0.5, 0.5, 0.2611], ["Ga", 0.75, 0.75, 0.2611], ["As", 0.1246, 0.375, 0.2176], ["As", 0.3754, 0.125, 0.2176], ["As", 0.1246, 0.875, 0.2176], ["As", 0.3754, 0.625, 0.2176], ["As", 0.6246, 0.375, 0.2176], ["As", 0.8754, 0.125, 0.2176], ["As", 0.6246, 0.875, 0.2176], ["As", 0.8754, 0.625, 0.2176], ["Al", 0.0, 0.25, 0.1741], ["Ga", 0.25, 0.0, 0.1741], ["Al", 0.0, 0.75, 0.1741], ["Ga", 0.25, 0.5, 0.1741], ["Al", 0.5, 0.25, 0.1741], ["Ga", 0.75, 0.0, 0.1741], ["Al", 0.5, 0.75, 0.1741], ["Ga", 0.75, 0.5, 0.1741], ["As", 0.1246, 0.125, 0.1305], ["As", 0.3754, 0.375, 0.1305], ["As", 0.1246, 0.625, 0.1305], ["As", 0.3754, 0.875, 0.1305], ["As", 0.6246, 0.125, 0.1305], ["As", 0.8754, 0.375, 0.1305], ["As", 0.6246, 0.625, 0.1305], ["As", 0.8754, 0.875, 0.1305], ["Al", 0.0006, 0.001, 0.0865], ["Ga", 0.2521, 0.2527, 0.0867], ["Al", 0.0, 0.4959, 0.0878], ["Ga", 0.259, 0.7496, 0.0868], ["Al", 0.5016, 0.999, 0.086], ["Ga", 0.7563, 0.2506, 0.0854], ["Al", 0.5003, 0.5011, 0.0862], ["Ga", 0.7466, 0.7563, 0.087], ["As", 0.1149, 0.3645, 0.0444], ["As", 0.3988, 0.1427, 0.0428], ["As", 0.1433, 0.8878, 0.0452], ["As", 0.3892, 0.6313, 0.0394], ["As", 0.6341, 0.3862, 0.0419], ["As", 0.8821, 0.1254, 0.04], ["As", 0.6228, 0.8767, 0.0393], ["As", 0.8791, 0.6328, 0.047], ["Al", 0.0277, 0.2118, 0.9897], ["Ga", 0.2582, 0.0319, 0.0042], ["Al", 0.0285, 0.7431, 0.0094], ["Ga", 0.2239, 0.5217, 0.012], ["Al", 0.5421, 0.2469, 0.9949], ["Ga", 0.725, 0.0304, 0.9984], ["Al", 0.5317, 0.7374, 0.9899], ["Ga", 0.7447, 0.5311, 0.0009], ["O", 0.8792, 0.5055, 0.7272], ["La", 0.1694, 0.3346, 0.7326], ["O", 0.9195, 0.7799, 0.707], ["O", 0.715, 0.7659, 0.491], ["O", 0.3952, 0.2564, 0.5361], ["O", 0.7769, 0.7474, 0.5789], ["La", 0.6536, 0.8799, 0.6211], ["Ta", 0.9801, 0.1991, 0.6463], ["O", 0.8385, 0.2294, 0.6766], ["O", 0.0874, 0.915, 0.9066], ["O", 0.0854, 0.5089, 0.6764], ["O", 0.3887, 0.4095, 0.4638], ["O", 0.0436, 0.9544, 0.7151], ["O", 0.1126, 0.6384, 0.4494], ["Ta", 0.7409, 0.6392, 0.9136], ["O", 0.6849, 0.9678, 0.8267], ["La", 0.4365, 0.0926, 0.5723], ["O", 0.5411, 0.0044, 0.7594], ["O", 0.4763, 0.3265, 0.9547], ["O", 0.683, 0.5459, 0.8741], ["O", 0.304, 0.4935, 0.7418], ["La", 0.1803, 0.1153, 0.9076], ["Ta", 0.3821, 0.7609, 0.612], ["O", 0.0514, 0.9552, 0.8026], ["O", 0.1663, 0.1492, 0.981], ["O", 0.6207, 0.0966, 0.6039], ["O", 0.1718, 0.1723, 0.7868], ["O", 0.7649, 0.9588, 0.946], ["O", 0.3424, 0.7304, 0.7356], ["O", 0.4803, 0.9777, 0.498], ["O", 0.4229, 0.3146, 0.7988], ["O", 0.124, 0.4931, 0.7967], ["O", 0.4669, 0.5078, 0.5403], ["O", 0.901, 0.6644, 0.8987], ["La", 0.0308, 0.7851, 0.8516], ["O", 0.7695, 0.9274, 0.7388], ["La", 0.6972, 0.6669, 0.8114], ["O", 0.8528, 0.2426, 0.4677], ["O", 0.096, 0.6625, 0.7365], ["O", 0.9519, 0.8204, 0.972], ["Ta", 0.9652, 0.6085, 0.6982], ["O", 0.0538, 0.3255, 0.6214], ["Ta", 0.7073, 0.2343, 0.628], ["O", 0.6436, 0.132, 0.4642], ["O", 0.4993, 0.3856, 0.718], ["O", 0.6555, 0.162, 0.9763], ["O", 0.1928, 0.2833, 0.4863], ["O", 0.2853, 0.2904, 0.8919], ["Ta", 0.6979, 0.0421, 0.7752], ["O", 0.5597, 0.7663, 0.7717], ["O", 0.6489, 0.6475, 0.9696], ["O", 0.3255, 0.7307, 0.5594], ["O", 0.8926, 0.7813, 0.7948], ["O", 0.3267, 0.0137, 0.8682], ["Ta", 0.4554, 0.4476, 0.7706], ["O", 0.6811, 0.3042, 0.5744], ["O", 0.3711, 0.1453, 0.6403], ["La", 0.0319, 0.5208, 0.9337], ["La", 0.3709, 0.1112, 0.7905], ["La", 0.0398, 0.4107, 0.5534], ["O", 0.9887, 0.2132, 0.5304], ["O", 0.2786, 0.3754, 0.6684], ["La", 0.7145, 0.3575, 0.7215], ["O", 0.5952, 0.2104, 0.6767], ["O", 0.0089, 0.787, 0.6256], ["Ta", 0.2061, 0.4841, 0.6316], ["Ta", 0.9423, 0.9416, 0.9342], ["O", 0.3106, 0.9908, 0.9504], ["Ta", 0.3599, 0.3977, 0.9233], ["La", 0.4816, 0.779, 0.5086], ["Ta", 0.8342, 0.8349, 0.5216], ["O", 0.9676, 0.7403, 0.5407], ["O", 0.7088, 0.3964, 0.648], ["La", 0.2411, 0.037, 0.6845], ["O", 0.855, 0.1769, 0.6028], ["Ta", 0.0223, 0.1265, 0.8054], ["O", 0.0481, 0.0403, 0.6368], ["La", 0.8345, 0.281, 0.9158], ["Ta", 0.435, 0.2757, 0.6708], ["Ta", 0.981, 0.4347, 0.8169], ["Ta", 0.3449, 0.4104, 0.5263], ["Ta", 0.2367, 0.6368, 0.764], ["O", 0.4798, 0.8853, 0.5818], ["O", 0.0788, 0.5774, 0.5947], ["O", 0.8798, 0.0647, 0.7778], ["O", 0.5687, 0.6187, 0.4567], ["O", 0.8606, 0.5161, 0.5697], ["O", 0.9917, 0.3241, 0.9547], ["O", 0.2111, 0.7241, 0.8142], ["O", 0.4818, 0.3655, 0.6265], ["O", 0.3094, 0.769, 0.474], ["O", 0.9959, 0.4232, 0.4782], ["O", 0.8755, 0.9139, 0.8802], ["La", 0.6158, 0.4995, 0.5955], ["O", 0.8087, 0.4961, 0.9486], ["O", 0.2069, 0.5074, 0.5171], ["O", 0.7723, 0.9644, 0.5475], ["O", 0.3017, 0.6149, 0.6347], ["O", 0.9661, 0.1004, 0.9478], ["O", 0.5264, 0.8618, 0.6842], ["O", 0.3754, 0.7775, 0.8749], ["O", 0.7477, 0.1273, 0.883], ["O", 0.0791, 0.1976, 0.6937], ["O", 0.2524, 0.4076, 0.5827], ["O", 0.8709, 0.6143, 0.6492], ["Ta", 0.3087, 0.6393, 0.8582], ["O", 0.335, 0.203, 0.7205], ["O", 0.8656, 0.5409, 0.8093], ["Ta", 0.9689, 0.904, 0.6618], ["O", 0.3301, 0.9584, 0.7441], ["Ta", 0.7091, 0.9701, 0.8866], ["O", 0.6826, 0.2016, 0.7704], ["O", 0.8227, 0.9564, 0.6526], ["O", 0.3762, 0.5744, 0.8075], ["O", 0.4585, 0.8043, 0.9504], ["O", 0.4012, 0.5265, 0.8896], ["Ta", 0.4035, 0.9161, 0.9102], ["La", 0.7713, 0.1651, 0.5308], ["La", 0.1624, 0.6995, 0.518], ["O", 0.1126, 0.6283, 0.9895], ["O", 0.9627, 0.2904, 0.7874], ["O", 0.0639, 0.1029, 0.4525], ["O", 0.611, 0.4979, 0.7783], ["O", 0.017, 0.1507, 0.86], ["O", 0.5345, 0.6898, 0.6196], ["O", 0.2449, 0.4566, 0.9573], ["O", 0.1637, 0.6196, 0.8839], ["Ta", 0.929, 0.8985, 0.757], ["O", 0.5483, 0.9899, 0.903], ["O", 0.6852, 0.78, 0.8874], ["Ta", 0.467, 0.854, 0.7359], ["Ta", 0.9167, 0.6531, 0.5938], ["Ta", 0.0251, 0.2464, 0.4767], ["O", 0.2975, 0.8769, 0.6394], ["O", 0.9703, 0.402, 0.8727], ["O", 0.9192, 0.9085, 0.4784]]}, "definitions": "The barrier for holes is the channel's valence edge less the insulator's, and that for electrons is the insulator's conduction edge less the channel's. By our own rule, the glass's valence edge passes over one filled level for every 20 anions, which in oxides usually puts it 0.2 to 0.7 eV under the highest, and with nitrogen can put it further. Its conduction edge passes over up to as many empty levels that are spread over fewer than ten atoms.", "run_times": ["r²SCAN and HSE06 on the channel's crystal in our DFT code (8 atoms): 41 s on 16 vCPUs (AMD EPYC).", "melt, quench and vibrations of the glass with PET-MAD, 6 runs (93 atoms): 1,301 to 1,402 s each on 4 vCPUs (AMD EPYC).", "r²SCAN relaxation of the glass in our DFT code, 6 runs (93 atoms): 274 to 782 s each on 16 vCPUs (AMD EPYC, Intel Xeon).", "levels of the glass in our DFT code, once with HSE06 and twice with dielectric-dependent PBE0, 6 runs (93 atoms): 253 to 1,895 s each on 16 vCPUs (AMD EPYC, Intel Xeon).", "melt and quench of the insulator on the channel with PET-MAD, 10 runs (224 atoms): 870 to 2,498 s each on 16 vCPUs (AMD EPYC, Intel Xeon).", "r²SCAN relaxation of the stack in our DFT code, 10 runs (224 atoms): 222 to 834 s each on 16 vCPUs (AMD EPYC, Intel Xeon)."]}